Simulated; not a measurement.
{"series": "The resistance that guests add to the Σ13 (431)[-111] symmetric tilt boundary of Mo (bcc)", "what_changes": "the guest", "about": "These values are gathered from the members' own records, and the series may have further members that aren't given here. A pair of members is compared in the methods that have both. The methods disagree on it if two put it in opposite orders, each by more than any stated margin, and it's otherwise too close to tell if one is within that margin. Signs are counted likewise. A percentage is null where the mean size is within the margin. Agreement between methods doesn't show that they're right.", "quantities": [{"quantity": "the added specific resistance at 0.99 guests per nm², in fΩ m²", "methods_and_checks": [{"for": ["Ag", "Al", "B", "C", "Cl", "Cu", "F", "H", "Mg", "N", "Ni", "O", "P", "Ru", "S", "Sc", "Si", "Sn", "Ta", "Ti", "W", "Zn"], "about": "Landauer transmission from plane-wave DFT, in r²SCAN, PBEsol and LAK (the meta-GGA of Lebeda, Aschebrock and Kümmel), across one flat, ordered boundary that r²SCAN relaxed from potentials' proposals. The resistance leaves out the perfect crystals' ballistic one. We found no usable measurement of what a known amount of an impurity adds to a boundary's resistance. On elemental metals' clean boundaries this method missed its lab check, as in earlier studies, since real polycrystals resisted up to several times as much. The guests are an ordered array, relaxed from the lowest site that a dilute search found."}, {"for": ["Mn"], "about": "The resistance leaves out the perfect crystals' ballistic one. We found no usable measurement of what a known amount of an impurity adds to a boundary's resistance. On elemental metals' clean boundaries this method missed its lab check, as in earlier studies, since real polycrystals resisted up to several times as much. The guests are an ordered array, relaxed from the lowest site that a dilute search found."}], "members": [{"member": "Ag", "note": "The clean boundary has 0.811 fΩ m² in r²SCAN. In r²SCAN and PBEsol and LAK this cell or the clean one lacks the second, refined self-consistent run, so their difference is less sure. In the transmission's longer slab r²SCAN leaves a force of 0.12 eV/Å on a relaxed atom.", "r²SCAN": 0.036, "PBEsol": 0.044, "LAK": 0.029}, {"member": "Al", "note": "The clean boundary has 0.811 fΩ m² in r²SCAN. In r²SCAN and PBEsol and LAK this cell or the clean one lacks the second, refined self-consistent run, so their difference is less sure. In the transmission's longer slab r²SCAN leaves a force of 0.11 eV/Å on a relaxed atom.", "r²SCAN": 0.077, "PBEsol": 0.077, "LAK": 0.079}, {"member": "B", "note": "The clean boundary has 0.811 fΩ m² in r²SCAN. In r²SCAN and PBEsol and LAK this cell or the clean one lacks the second, refined self-consistent run, so their difference is less sure. In the transmission's longer slab r²SCAN leaves a force of 0.12 eV/Å on a relaxed atom.", "r²SCAN": -0.008, "PBEsol": 0.001, "LAK": -0.018}, {"member": "C", "note": "The clean boundary has 0.811 fΩ m² in r²SCAN. In r²SCAN and PBEsol and LAK this cell or the clean one lacks the second, refined self-consistent run, so their difference is less sure. In the transmission's longer slab r²SCAN leaves a force of 0.12 eV/Å on a relaxed atom.", "r²SCAN": 0.007, "PBEsol": 0.013, "LAK": 0.001}, {"member": "Cl", "note": "The clean boundary has 0.811 fΩ m² in r²SCAN. In r²SCAN and PBEsol and LAK this cell or the clean one lacks the second, refined self-consistent run, so their difference is less sure. In the transmission's longer slab r²SCAN leaves a force of 0.12 eV/Å on a relaxed atom.", "r²SCAN": 0.073, "PBEsol": 0.074, "LAK": 0.075}, {"member": "Cu", "note": "The clean boundary has 0.811 fΩ m² in r²SCAN. In r²SCAN and PBEsol and LAK this cell or the clean one lacks the second, refined self-consistent run, so their difference is less sure. In the transmission's longer slab r²SCAN leaves a force of 0.12 eV/Å on a relaxed atom.", "r²SCAN": 0.056, "PBEsol": 0.059, "LAK": 0.055}, {"member": "F", "note": "The clean boundary has 0.811 fΩ m² in r²SCAN. In r²SCAN and PBEsol and LAK this cell or the clean one lacks the second, refined self-consistent run, so their difference is less sure. In the transmission's longer slab r²SCAN leaves a force of 0.12 eV/Å on a relaxed atom.", "r²SCAN": 0.065, "PBEsol": 0.066, "LAK": 0.065}, {"member": "H", "note": "The clean boundary has 0.811 fΩ m² in r²SCAN. In r²SCAN and PBEsol and LAK this cell or the clean one lacks the second, refined self-consistent run, so their difference is less sure. In the transmission's longer slab r²SCAN leaves a force of 0.11 eV/Å on a relaxed atom.", "r²SCAN": -0.017, "PBEsol": -0.012, "LAK": -0.021}, {"member": "Mg", "note": "The clean boundary has 0.811 fΩ m² in r²SCAN. In r²SCAN and PBEsol and LAK this cell or the clean one lacks the second, refined self-consistent run, so their difference is less sure. In the transmission's longer slab r²SCAN leaves a force of 0.11 eV/Å on a relaxed atom.", "r²SCAN": 0.022, "PBEsol": 0.03, "LAK": 0.017}, {"member": "Mn", "r²SCAN": 0.036, "PBEsol": 0.009, "LDA": 0.003}, {"member": "N", "note": "The clean boundary has 0.811 fΩ m² in r²SCAN. In r²SCAN and PBEsol and LAK this cell or the clean one lacks the second, refined self-consistent run, so their difference is less sure. In the transmission's longer slab r²SCAN leaves a force of 0.11 eV/Å on a relaxed atom.", "r²SCAN": 0.013, "PBEsol": 0.017, "LAK": 0.008}, {"member": "Ni", "note": "The clean boundary has 0.811 fΩ m² in r²SCAN. In r²SCAN and PBEsol and LAK this cell or the clean one lacks the second, refined self-consistent run, so their difference is less sure. In the transmission's longer slab r²SCAN leaves a force of 0.12 eV/Å on a relaxed atom.", "r²SCAN": 0.047, "PBEsol": 0.051, "LAK": 0.044}, {"member": "O", "note": "The clean boundary has 0.811 fΩ m² in r²SCAN. In r²SCAN and PBEsol and LAK this cell or the clean one lacks the second, refined self-consistent run, so their difference is less sure. In the transmission's longer slab r²SCAN leaves a force of 0.12 eV/Å on a relaxed atom.", "r²SCAN": 0.012, "PBEsol": 0.015, "LAK": 0.009}, {"member": "P", "note": "The clean boundary has 0.811 fΩ m² in r²SCAN. In r²SCAN and PBEsol and LAK this cell or the clean one lacks the second, refined self-consistent run, so their difference is less sure. In the transmission's longer slab r²SCAN leaves a force of 0.12 eV/Å on a relaxed atom.", "r²SCAN": 0.081, "PBEsol": 0.08, "LAK": 0.085}, {"member": "Ru", "note": "The clean boundary has 0.811 fΩ m² in r²SCAN. In r²SCAN and PBEsol and LAK this cell or the clean one lacks the second, refined self-consistent run, so their difference is less sure. In the transmission's longer slab r²SCAN leaves a force of 0.11 eV/Å on a relaxed atom.", "r²SCAN": 0.009, "PBEsol": 0.016, "LAK": -0.001}, {"member": "S", "note": "The clean boundary has 0.811 fΩ m² in r²SCAN. In r²SCAN and PBEsol and LAK this cell or the clean one lacks the second, refined self-consistent run, so their difference is less sure. In the transmission's longer slab r²SCAN leaves a force of 0.12 eV/Å on a relaxed atom.", "r²SCAN": 0.048, "PBEsol": 0.051, "LAK": 0.048}, {"member": "Sc", "note": "The clean boundary has 0.811 fΩ m² in r²SCAN. In r²SCAN and PBEsol and LAK this cell or the clean one lacks the second, refined self-consistent run, so their difference is less sure. In the transmission's longer slab r²SCAN leaves a force of 0.11 eV/Å on a relaxed atom.", "r²SCAN": 0.021, "PBEsol": 0.023, "LAK": 0.02}, {"member": "Si", "note": "The clean boundary has 0.811 fΩ m² in r²SCAN. In r²SCAN and PBEsol and LAK this cell or the clean one lacks the second, refined self-consistent run, so their difference is less sure. In the transmission's longer slab r²SCAN leaves a force of 0.11 eV/Å on a relaxed atom.", "r²SCAN": 0.077, "PBEsol": 0.076, "LAK": 0.081}, {"member": "Sn", "note": "The clean boundary has 0.811 fΩ m² in r²SCAN. In r²SCAN and PBEsol and LAK this cell or the clean one lacks the second, refined self-consistent run, so their difference is less sure. In the transmission's longer slab r²SCAN leaves a force of 0.12 eV/Å on a relaxed atom.", "r²SCAN": 0.02, "PBEsol": 0.027, "LAK": 0.016}, {"member": "Ta", "note": "The clean boundary has 0.811 fΩ m² in r²SCAN. In r²SCAN and PBEsol and LAK this cell or the clean one lacks the second, refined self-consistent run, so their difference is less sure. In the transmission's longer slab r²SCAN leaves a force of 0.11 eV/Å on a relaxed atom.", "r²SCAN": 0.002, "PBEsol": 0.003, "LAK": 0.001}, {"member": "Ti", "note": "The clean boundary has 0.811 fΩ m² in r²SCAN. In r²SCAN the guest hardly binds to this boundary, if at all, so it wouldn't gather there. Its site lies 0.8 Å from the plane. In r²SCAN and PBEsol and LAK this cell or the clean one lacks the second, refined self-consistent run, so their difference is less sure. In the transmission's longer slab r²SCAN leaves a force of 0.11 eV/Å on a relaxed atom.", "r²SCAN": 0.015, "PBEsol": 0.015, "LAK": 0.014}, {"member": "W", "note": "The clean boundary has 0.811 fΩ m² in r²SCAN. In r²SCAN the guest hardly binds to this boundary, if at all, so it wouldn't gather there. Its site lies 3.5 Å from the plane, inside a grain. In r²SCAN and PBEsol and LAK this cell or the clean one lacks the second, refined self-consistent run, so their difference is less sure. In the transmission's longer slab r²SCAN leaves a force of 0.11 eV/Å on a relaxed atom.", "r²SCAN": -0.002, "PBEsol": 0.0, "LAK": -0.004}, {"member": "Zn", "note": "The clean boundary has 0.811 fΩ m² in r²SCAN. In r²SCAN and PBEsol and LAK this cell or the clean one lacks the second, refined self-consistent run, so their difference is less sure. In the transmission's longer slab r²SCAN leaves a force of 0.11 eV/Å on a relaxed atom.", "r²SCAN": 0.069, "PBEsol": 0.07, "LAK": 0.069}], "agreement": {"margin": 0.024, "PBEsol against r²SCAN": {"on_each_member's_sign": {"agree": 10, "disagree": 0, "too_close_to_tell": 13}, "on_each_pair's_order": {"agree": 136, "disagree": 0, "too_close_to_tell": 117}, "mean_difference": 0.002, "mean_absolute_difference_as_percent_of_the_mean_size": 12.8, "mean_absolute_difference_in_changes_between_members_as_percent_of_their_mean_size": 16.7}, "LAK against r²SCAN": {"on_each_member's_sign": {"agree": 10, "disagree": 0, "too_close_to_tell": 12}, "on_each_pair's_order": {"agree": 137, "disagree": 0, "too_close_to_tell": 94}, "mean_difference": -0.00232, "mean_absolute_difference_as_percent_of_the_mean_size": 9.7, "mean_absolute_difference_in_changes_between_members_as_percent_of_their_mean_size": 12.3}}}, {"quantity": "the added specific resistance at 3.95 guests per nm², in fΩ m²", "methods_and_checks": [{"for": ["Ag", "Al", "B", "C", "Cl", "Cu", "F", "H", "Mg", "N", "Ni", "O", "P", "Ru", "S", "Sc", "Si", "Sn", "Ta", "Ti", "W", "Zn"], "about": "Landauer transmission from plane-wave DFT, in r²SCAN, PBEsol and LAK (the meta-GGA of Lebeda, Aschebrock and Kümmel), across one flat, ordered boundary that r²SCAN relaxed from potentials' proposals. The resistance leaves out the perfect crystals' ballistic one. We found no usable measurement of what a known amount of an impurity adds to a boundary's resistance. On elemental metals' clean boundaries this method missed its lab check, as in earlier studies, since real polycrystals resisted up to several times as much. The guests are an ordered array, relaxed from the lowest site that a dilute search found."}, {"for": ["Mn"], "about": "The resistance leaves out the perfect crystals' ballistic one. We found no usable measurement of what a known amount of an impurity adds to a boundary's resistance. On elemental metals' clean boundaries this method missed its lab check, as in earlier studies, since real polycrystals resisted up to several times as much. The guests are an ordered array, relaxed from the lowest site that a dilute search found."}], "members": [{"member": "Ag", "note": "The clean boundary has 0.811 fΩ m² in r²SCAN. In r²SCAN and PBEsol and LAK this cell or the clean one lacks the second, refined self-consistent run, so their difference is less sure. In the transmission's longer slab r²SCAN leaves a force of 0.11 eV/Å on a relaxed atom.", "r²SCAN": 0.115, "PBEsol": 0.12, "LAK": 0.111}, {"member": "Al", "note": "The clean boundary has 0.811 fΩ m² in r²SCAN. In r²SCAN and PBEsol and LAK this cell or the clean one lacks the second, refined self-consistent run, so their difference is less sure. In the transmission's longer slab r²SCAN leaves a force of 0.12 eV/Å on a relaxed atom.", "r²SCAN": 0.278, "PBEsol": 0.269, "LAK": 0.289}, {"member": "B", "note": "The clean boundary has 0.811 fΩ m² in r²SCAN. From its start at the searched site the grains slid by 0.5 Å, and neighbours' distances changed by up to 0.3 Å. So the boundary has changed its form, and the added resistance includes that. In r²SCAN and PBEsol and LAK this cell or the clean one lacks the second, refined self-consistent run, so their difference is less sure. In the transmission's longer slab r²SCAN leaves a force of 0.12 eV/Å on a relaxed atom.", "r²SCAN": -0.033, "PBEsol": -0.021, "LAK": -0.045}, {"member": "C", "note": "The clean boundary has 0.811 fΩ m² in r²SCAN. From its start at the searched site the grains slid by 0.4 Å, and neighbours' distances changed by up to 0.4 Å. So the boundary has changed its form, and the added resistance includes that. In r²SCAN and PBEsol and LAK this cell or the clean one lacks the second, refined self-consistent run, so their difference is less sure. In the transmission's longer slab r²SCAN leaves a force of 0.12 eV/Å on a relaxed atom.", "r²SCAN": 0.042, "PBEsol": 0.035, "LAK": 0.049}, {"member": "Cl", "note": "The clean boundary has 0.811 fΩ m² in r²SCAN. In r²SCAN and PBEsol and LAK this cell or the clean one lacks the second, refined self-consistent run, so their difference is less sure. In the transmission's longer slab r²SCAN leaves a force of 0.12 eV/Å on a relaxed atom.", "r²SCAN": 0.299, "PBEsol": 0.281, "LAK": 0.317}, {"member": "Cu", "note": "The clean boundary has 0.811 fΩ m² in r²SCAN. In r²SCAN and PBEsol and LAK this cell or the clean one lacks the second, refined self-consistent run, so their difference is less sure. In the transmission's longer slab r²SCAN leaves a force of 0.12 eV/Å on a relaxed atom.", "r²SCAN": 0.053, "PBEsol": 0.061, "LAK": 0.044}, {"member": "F", "note": "The clean boundary has 0.811 fΩ m² in r²SCAN. In r²SCAN and PBEsol and LAK this cell or the clean one lacks the second, refined self-consistent run, so their difference is less sure. In the transmission's longer slab r²SCAN leaves a force of 0.11 eV/Å on a relaxed atom.", "r²SCAN": 0.303, "PBEsol": 0.277, "LAK": 0.316}, {"member": "H", "note": "The clean boundary has 0.811 fΩ m² in r²SCAN. In r²SCAN and PBEsol and LAK this cell or the clean one lacks the second, refined self-consistent run, so their difference is less sure. In the transmission's longer slab r²SCAN leaves a force of 0.12 eV/Å on a relaxed atom.", "r²SCAN": -0.029, "PBEsol": -0.028, "LAK": -0.029}, {"member": "Mg", "note": "The clean boundary has 0.811 fΩ m² in r²SCAN. In r²SCAN and PBEsol and LAK this cell or the clean one lacks the second, refined self-consistent run, so their difference is less sure. In the transmission's longer slab r²SCAN leaves a force of 0.12 eV/Å on a relaxed atom.", "r²SCAN": 0.186, "PBEsol": 0.185, "LAK": 0.184}, {"member": "Mn", "r²SCAN": 0.096, "PBEsol": 0.056, "LDA": 0.049}, {"member": "N", "note": "The clean boundary has 0.811 fΩ m² in r²SCAN. In r²SCAN and PBEsol and LAK this cell or the clean one lacks the second, refined self-consistent run, so their difference is less sure. In the transmission's longer slab r²SCAN leaves a force of 0.12 eV/Å on a relaxed atom.", "r²SCAN": 0.138, "PBEsol": 0.131, "LAK": 0.145}, {"member": "Ni", "note": "The clean boundary has 0.811 fΩ m² in r²SCAN. In r²SCAN and PBEsol and LAK this cell or the clean one lacks the second, refined self-consistent run, so their difference is less sure. In the transmission's longer slab r²SCAN leaves a force of 0.12 eV/Å on a relaxed atom.", "r²SCAN": 0.042, "PBEsol": 0.047, "LAK": 0.036}, {"member": "O", "note": "The clean boundary has 0.811 fΩ m² in r²SCAN. In r²SCAN and PBEsol and LAK this cell or the clean one lacks the second, refined self-consistent run, so their difference is less sure. In the transmission's longer slab r²SCAN leaves a force of 0.12 eV/Å on a relaxed atom.", "r²SCAN": 0.13, "PBEsol": 0.118, "LAK": 0.14}, {"member": "P", "note": "The clean boundary has 0.811 fΩ m² in r²SCAN. From its start at the searched site the grains slid by 0.5 Å, and neighbours' distances changed by up to 1.0 Å. So the boundary has changed its form, and the added resistance includes that. In r²SCAN and PBEsol and LAK this cell or the clean one lacks the second, refined self-consistent run, so their difference is less sure. In the transmission's longer slab r²SCAN leaves a force of 0.13 eV/Å on a relaxed atom.", "r²SCAN": 0.151, "PBEsol": 0.149, "LAK": 0.158}, {"member": "Ru", "note": "The clean boundary has 0.811 fΩ m² in r²SCAN. In r²SCAN and PBEsol and LAK this cell or the clean one lacks the second, refined self-consistent run, so their difference is less sure. In the transmission's longer slab r²SCAN leaves a force of 0.12 eV/Å on a relaxed atom.", "r²SCAN": 0.027, "PBEsol": 0.036, "LAK": 0.02}, {"member": "S", "note": "The clean boundary has 0.811 fΩ m² in r²SCAN. In r²SCAN and PBEsol and LAK this cell or the clean one lacks the second, refined self-consistent run, so their difference is less sure. In the transmission's longer slab r²SCAN leaves a force of 0.12 eV/Å on a relaxed atom.", "r²SCAN": 0.163, "PBEsol": 0.155, "LAK": 0.176}, {"member": "Sc", "note": "The clean boundary has 0.811 fΩ m² in r²SCAN. In r²SCAN and PBEsol and LAK this cell or the clean one lacks the second, refined self-consistent run, so their difference is less sure. In the transmission's longer slab r²SCAN leaves a force of 0.12 eV/Å on a relaxed atom.", "r²SCAN": 0.098, "PBEsol": 0.085, "LAK": 0.118}, {"member": "Si", "note": "The clean boundary has 0.811 fΩ m² in r²SCAN. In r²SCAN and PBEsol and LAK this cell or the clean one lacks the second, refined self-consistent run, so their difference is less sure. In the transmission's longer slab r²SCAN leaves a force of 0.12 eV/Å on a relaxed atom.", "r²SCAN": 0.265, "PBEsol": 0.245, "LAK": 0.293}, {"member": "Sn", "note": "The clean boundary has 0.811 fΩ m² in r²SCAN. In r²SCAN and PBEsol and LAK this cell or the clean one lacks the second, refined self-consistent run, so their difference is less sure. In the transmission's longer slab r²SCAN leaves a force of 0.13 eV/Å on a relaxed atom.", "r²SCAN": 0.245, "PBEsol": 0.243, "LAK": 0.251}, {"member": "Ta", "note": "The clean boundary has 0.811 fΩ m² in r²SCAN. In r²SCAN and PBEsol and LAK this cell or the clean one lacks the second, refined self-consistent run, so their difference is less sure. In the transmission's longer slab r²SCAN leaves a force of 0.12 eV/Å on a relaxed atom.", "r²SCAN": -0.003, "PBEsol": -0.002, "LAK": 0.002}, {"member": "Ti", "note": "The clean boundary has 0.811 fΩ m² in r²SCAN. In r²SCAN the guest hardly binds to this boundary, if at all, so it wouldn't gather there. Its site lies 0.8 Å from the plane. In r²SCAN and PBEsol and LAK this cell or the clean one lacks the second, refined self-consistent run, so their difference is less sure. In the transmission's longer slab r²SCAN leaves a force of 0.11 eV/Å on a relaxed atom.", "r²SCAN": 0.034, "PBEsol": 0.029, "LAK": 0.044}, {"member": "W", "note": "The clean boundary has 0.811 fΩ m² in r²SCAN. In r²SCAN the guest hardly binds to this boundary, if at all, so it wouldn't gather there. Its site lies 3.5 Å from the plane, inside a grain. In r²SCAN and PBEsol and LAK this cell or the clean one lacks the second, refined self-consistent run, so their difference is less sure. In the transmission's longer slab r²SCAN leaves a force of 0.11 eV/Å on a relaxed atom.", "r²SCAN": 0.011, "PBEsol": 0.009, "LAK": 0.015}, {"member": "Zn", "note": "The clean boundary has 0.811 fΩ m² in r²SCAN. In r²SCAN and PBEsol and LAK this cell or the clean one lacks the second, refined self-consistent run, so their difference is less sure. In the transmission's longer slab r²SCAN leaves a force of 0.12 eV/Å on a relaxed atom.", "r²SCAN": 0.154, "PBEsol": 0.16, "LAK": 0.147}], "agreement": {"margin": 0.024, "PBEsol against r²SCAN": {"on_each_member's_sign": {"agree": 20, "disagree": 0, "too_close_to_tell": 3}, "on_each_pair's_order": {"agree": 214, "disagree": 0, "too_close_to_tell": 39}, "mean_difference": -0.00543, "mean_absolute_difference_as_percent_of_the_mean_size": 7.6, "mean_absolute_difference_in_changes_between_members_as_percent_of_their_mean_size": 11.1}, "LAK against r²SCAN": {"on_each_member's_sign": {"agree": 19, "disagree": 0, "too_close_to_tell": 3}, "on_each_pair's_order": {"agree": 196, "disagree": 0, "too_close_to_tell": 35}, "mean_difference": 0.00509, "mean_absolute_difference_as_percent_of_the_mean_size": 7.4, "mean_absolute_difference_in_changes_between_members_as_percent_of_their_mean_size": 9.4}}}]}